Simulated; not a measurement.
{"formula": "CoB", "space_group": "Cmcm", "property": "optical response and colour of a metal", "method": {"name": "r²SCAN", "program": "dft", "known_error": "In our tests on 21 metals, its reflectance near 633 nm missed the measured one by 4 percentage points in the median, but by 19 to 28 in copper, TiN and AuAl₂, and in an earlier test by 38 in VN."}, "notes": ["The spectrum is that of independent particles, without local fields or spin–orbit coupling. The free electrons' damping isn't calculated, but taken as 0.1 eV. The transitions between bands are smeared by 0.1 eV, and their lifetimes, which would smooth peaks and dips, are left out.", "A reflectance is a flat surface's at normal incidence, and the colour is that of its mirror reflection in daylight. They and ε are means over polarisations. The film is free-standing and has that mean ε, and the sunlight is AM1.5G. The sphere is far smaller than the wavelength, and a value for a range is a mean over photon energy.", "These are the figures of the magnetic order that is given, and can change much with that order. The plasma energy and colour can be far off if the moments are false. Its magnetic order, with its orbitals, has less symmetry than the structure, and so adds to any difference between polarisations. Domains, or warmth, would average that part out.", "The lowest plasmon is taken as the first energy at which ε₁ rises through zero with an ε₂ under 2, or under 5 if that zero is sharp. The strongest peak of energy loss can lie far higher. Over 8 eV ε₁ often grazes zero, so the plasmon can be many eV wide, and another zero could have counted. Its energy hasn't been tested against measurement.", "The remaining notes are on the crystal's structure and ground state.", "r²SCAN puts the magnetic metals Cr, Fe and Co too low in energy beside many of their compounds, so one that has been made can seem unstable, most of all where that element is among its competing phases."], "caution": "The crystal's structure or ground state is in some doubt; see the notes after the results.", "structure": {"cell": {"a": 2.843, "b": 7.128, "c": 3.014}, "sites": [["Co", "4c", 0, 0.1387, 0.25], ["B", "4c", 0, 0.4269, 0.25]], "relaxed_in": "r²SCAN", "starting_structure": "a calculated one from the Alexandria database"}, "values": {"unscreened_plasma_energy_of_free_electrons_eV": 3.41, "polarisation_of_plasmon_and_onset": "along a", "lowest_plasmon_eV": 11.95, "interband_onset_eV": null, "reflectance_percent": {"450 nm": 49, "550 nm": 54, "633 nm": 53, "650 nm": 52}, "permittivity_at_633_nm": {"ε1": 9.3, "ε2": 25}, "interband_ε2": {"0.5 eV": 28, "0.75 eV": 24, "1 eV": 20, "1.25 eV": 22, "1.5 eV": 24, "2 eV": 25, "3 eV": 15, "5 eV": 9.3}, "colour_CIELAB": {"L*": 78, "a*": -2, "b*": 4, "C*": 4}, "sunlight_absorbed_by_an_opaque_piece_percent": 48, "daylight_through_a_10_nm_film_percent": 19, "width_of_hyperbolic_range_eV": null, "absorption_of_a_small_sphere_in_water_um2_per_um3": {"400 to 700 nm": 12, "700 to 1350 nm": 4.4}, "mean_interband_ε2_from_800_to_2500_nm": 23}, "ground_state": {"method": "r²SCAN", "program": "dft", "energy_above_hull_meV_per_atom": 20, "magnetic_order": "antiferromagnetic", "kind_of_order_is_decided_in_this_method": false}, "notes_on_the_results": {"notes": ["The free electrons' plasma energy is 3.41 eV (4.1 along a, 2.6 along b and 3.4 along c). The plasmon is given for light polarised along a, where the crystal conducts best. That polarisation's ε₁ first rises through zero at 0.79 eV, but with an ε₂ of 27 that is too damped to count as a plasmon. The lowest zero that is sharp, or has little loss, is the plasmon at 11.95 eV.", "Up to 8 eV, the mean ε₂ of the transitions between bands has local peaks of 25 at 2.0 eV and 9.6 at 7.7 eV. For light polarised along a, the ε₂ of the transitions between bands is already over 1 at 0.3 eV, the lowest energy that is looked at, so no onset is given. A clear window, in which it stays under 1 just above the plasmon, is looked for only where the plasmon lies under 5 eV.", "At 633 nm, by axis, ε is 16 + 38i along a, −0.22 + 26i along b and 12 + 12i along c. Depending on the polarisation, it reflects 60% along a, 58% along b and 41% along c, a contrast of 19 points.", "The absorption of a small sphere of it in water has no strong, clear peak between 0.5 and 5 eV, but rises to 44 μm² per μm³ by 5 eV. The sphere's plasmon needs ε₁ near −3.5 and a small ε₂.", "From 1.95 eV to 4.51 eV, ε₁ is negative for one polarisation and positive for another, and that is the widest of several such stretches. But to count as hyperbolic it has to be larger in size than ε₂ in both, and no such range is 0.05 eV wide. Within that stretch it comes nearest at 2.90 eV, where ε is −6.4 + 19i along a, 2.8 + 11i along b and 5.9 + 17i along c.", "The order of its spins splits polarisations that the structure makes alike, so its contrast between polarisations and any hyperbolic range may owe something to that order, and aren't given as values.", "The remaining notes are on the crystal's structure and ground state.", "The crystal lies 20 meV per atom above another structure of this formula, a measured one (COD 9008945) in space group Pnma.", "The magnetic order is undecided, since the lowest states are too close to rank with confidence. DFT often gives a metal weak moments that the real one lacks, so this one's may not be real."]}, "run_times": {"this_property": ["r²SCAN single point with independent-particle optics (8 atoms, 3,648 k-points, 44 empty bands, spin-polarised): 12 min on 16 vCPUs (AMD EPYC)."]}}